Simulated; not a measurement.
{"formula": "Ag2BeSiTe4", "space_group": "I-4", "property": "surface energy and band edges", "of": {"face": "(1 0 3)", "terminations": ["Te, with Si at 0.57 Å beneath it as cut", "Ag, with Te at 0.35 Å and Ag at 0.81 Å beneath it as cut"]}, "method": {"name": "r²SCAN+rVV10 on a slab, with HSE06 for the band edges that are marked so", "program": "dft", "known_error": "We haven't tested such a face's values against measurement."}, "notes": ["The cut breaks 4.4 Ag–Te (2.76 to 2.78 Å), 2.9 Be–Te (2.44 Å) and 1.5 Si–Te (2.54 Å) bonds per nm², for the two new faces together.", "The slab's two sides differ, so its energy and stress are their means, and any pair of numbers is in the order of the terminations.", "The slab is bare and stoichiometric. A learned potential (PET-OMat) chose its cut and starting positions, from which r²SCAN+rVV10 relaxed it, with its middle held. A reconstruction may have been missed.", "The remaining notes are on the crystal's structure and ground state.", "r²SCAN+rVV10 puts Cu's and Ag's filled d levels too high, so such a compound's gap is typically 0.6 to 1.1 eV too narrow, and can close.", "With spin–orbit coupling a gap in r²SCAN+rVV10 is usually too narrow, so it needn't be nearer the real one than the gap without."], "caution": "Some of these results are doubtful; see the notes after them.", "values": {"mean_surface_energy_J_per_m2": 0.53, "ionisation_energy_eV": null, "electron_affinity_eV": null, "mean_tensile_surface_stress_averaged_over_directions_N_per_m": 0.6, "outer_atoms_move_out_from_slab_middle_A": [{"Te": 0.07}, {"Ag": -1.07}]}, "structure": {"cell": {"a": 6.231, "c": 11.378}, "sites": [["Ag", "2a", 0, 0, 0], ["Ag", "2c", 0, 0.5, 0.25], ["Be", "2b", 0, 0, 0.5], ["Si", "2d", 0, 0.5, 0.75], ["Te", "8g", 0.2119, 0.2455, 0.6205]], "relaxed_in": "r²SCAN+rVV10", "starting_structure": "a calculated one from the Alexandria database", "slab": {"atoms": 48, "thickness_A": 19.4, "surface_cell": {"a": 6.23, "b": 11.38, "gamma": 105.9}}}, "ground_state": {"method": "r²SCAN+rVV10", "program": "dft", "energy_above_hull_meV_per_atom": 4, "magnetic_order": "none"}, "notes_on_the_results": {"notes": ["Once relaxed, the slab seems to have an electric field inside, which tilts its levels from one face to the other. So its levels are unreliable, and aren't given as values.", "Relaxing forms new Ag–Si bonds of 2.81 Å.", "It moves Ag atoms by up to 1.2 Å, so the values are of a face that has rearranged, and may no longer end as it was cut.", "The slab has a gap of at most 0.3 eV, because its faces have states of their own or charge passes between them. Moments or a larger reconstruction could widen the gap and lower the energy.", "The values leave out spin–orbit coupling, which takes the crystal's gap from 1.25 to 1.09 eV, and can move both band edges.", "Another cut of this face, which the learned potential puts about as low or lower, wasn't calculated to the end or failed a check."]}, "run_times": {"this_property": ["The learned potential PET-OMat, first guess at the structure, which DFT may not use (8 atoms): 11 s on 4 vCPUs (AMD EPYC).", "The learned potential PET-OMat, screening and relaxations of candidate slabs, 4 runs (at most 128 atoms): from 78 s (1 face) to 6.8 min (14 faces) on 16 vCPUs (AMD EPYC), summing to 11 min.", "r²SCAN+rVV10 single point, 33 runs: from 11 s (16 atoms, 30 k-points) to 6.6 min (64 atoms, 45 k-points, cell with vacuum) on 16 vCPUs (AMD EPYC), summing to 46 min.", "r²SCAN+rVV10 single point, 5 runs: from 11 s (8 atoms, 54 k-points) to 28 s (8 atoms, 165 k-points) on 4 vCPUs (AMD EPYC), summing to 93 s.", "r²SCAN+rVV10 relaxation in a fixed cell, 9 runs (cell with vacuum): from 41 s (32 atoms, 6 k-points, 7 steps) to 2.9 min (40 atoms, 36 k-points, 7 steps) on 16 vCPUs (AMD EPYC), summing to 14 min.", "HSE06 single point with band energies (8 atoms, 75 k-points, bands at 4 k-points): 41 s on 16 vCPUs (AMD EPYC).", "r²SCAN+rVV10 single point with band energies, 2 runs (8 atoms, bands at 1 k-point): 8 s (75 k-points) and 9 s (32 k-points) on 4 vCPUs (AMD EPYC).", "r²SCAN+rVV10 single point with band energies, 3 runs (cell with vacuum): from 1.9 min (48 atoms, 15 k-points, bands at 17 k-points) to 3.6 min (80 atoms, 6 k-points, bands at 14 k-points) on 16 vCPUs (AMD EPYC), summing to 8.0 min.", "HSE06 single point, 3 runs (cell with vacuum): from 10 min (24 atoms, 9 k-points) to 18 min (32 atoms, 6 k-points) on 16 vCPUs (AMD EPYC), summing to 42 min.", "HSE06 single point (48 atoms, 4 k-points, cell with vacuum): 28 min on 32 vCPUs (AMD EPYC).", "Together these used 48 vCPU-hours.", "These runs were for 7 cuts of its faces together."]}}